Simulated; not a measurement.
{"formula": "KOsF6", "space_group": "R-3", "property": "phonon spectrum", "method": {"name": "harmonic phonons by finite displacements in r²SCAN", "program": "The DFT code for the forces and phonopy 4.13 for the interpolation, with our own scripts for the force constants and sums", "known_error": "In our tests of r²SCAN on magnetic insulators, mostly with a U, the highest optical frequency at Γ, without any longitudinal shift, was typically 1% from the measured one and at worst 35% (17 crystals), and the entropy, which lacks the spins' part, up to 22% too low (4)."}, "notes": ["The force constants are from frozen waves at 4 distinct wavevectors, on a superlattice that is at least 9 Å across.", "The LO–TO splitting is from Born charges and ε∞ found by perturbation theory with PBEsol+U, on the crystal as relaxed in PBEsol+U, with a U of 2.5 eV on Os, so the longitudinal modes and the highest frequency are less sure than the rest.", "On a superlattice under 10 Å across the displacements may be off by 5% or more, since it has few of the long waves on which they rest.", "The sums over the modes are given whether or not the crystal survives to each temperature, and leave out anharmonicity, thermal expansion and the spins' part.", "An instability between the calculated wavevectors could be missed, as could a weak one to a uniform strain.", "The Debye temperature is that of a Debye spectrum with the same mean frequency, and can lie far from the usual one, which rests on the sound waves.", "The dispersion's lines are in the reciprocal axes of the conventional cell, and run from Γ up to the wave that doubles the primitive cell. A point with * is interpolated, which is least sure for the lowest branches, and can make a real mode imaginary. At ζ = 0 the longitudinal modes have their shift for that direction. On a superlattice under 10 Å across, a low mode with * can be off by half or more, as one was in our test of HfVGe.", "Wavevectors q are in the reciprocal axes of the conventional cell. After ≡ comes the shortest equivalent one.", "The values leave out spin–orbit coupling.", "The remaining notes are on the crystal's structure and ground state.", "With spin–orbit coupling a gap in r²SCAN is usually too narrow, so it needn't be nearer the real one than the gap without.", "The magnetic orders were compared without spin–orbit coupling, which is strong on Os, and can change which is lowest.", "r²SCAN can choose the wrong magnetic order, or give one to a crystal that really has none."], "caution": "The crystal's structure or ground state is in some doubt; see the notes after the results.", "values": {"has_imaginary_modes": false, "highest_frequency_cm-1": 680, "optical_frequencies_at_gamma_cm-1": [81, 92, 92, 97, 97, 107, 217, 218, 218, 231, 248, 248, 250, 250, 271, 609, 609, 610, 610, 610, 679], "frequencies_at_zone_boundary_cm-1": {"q = (1/2, 0, 1/2)": [36, 47, 61, 65, 78, 88, 99, 106, 131, 207, 213, 225, 231, 239, 246, 256, 267, 277, 605, 605, 611, 615, 677, 677], "q = (0, 1/2, 1)": [42, 50, 51, 60, 85, 87, 102, 109, 109, 203, 208, 220, 222, 245, 251, 254, 274, 279, 602, 605, 619, 637, 652, 676], "q = (0, 0, 3/2) ≡ (0, 1, 1/2)": [53, 53, 53, 71, 71, 102, 102, 109, 121, 198, 208, 208, 228, 228, 247, 272, 272, 283, 617, 617, 619, 619, 629, 676]}, "dispersion_cm-1": {"(ζ, 0, 0)": {"ζ = 0": [0, 0, 0, 81, 92, 97, 97, 107, 124, 217, 218, 219, 231, 248, 250, 250, 260, 271, 609, 609, 610, 610, 671, 679], "ζ = 3/8*": [28, 31, 51, 79, 83, 91, 100, 108, 112, 210, 214, 219, 235, 241, 242, 261, 267, 273, 600, 604, 614, 625, 666, 680], "ζ = 3/4*": [41, 47, 53, 67, 74, 96, 98, 108, 109, 205, 210, 216, 231, 233, 246, 267, 272, 277, 602, 609, 618, 635, 650, 676], "ζ = 9/8*": [39, 42, 50, 71, 74, 96, 98, 108, 109, 205, 211, 214, 228, 233, 247, 267, 272, 278, 603, 607, 625, 640, 641, 674], "ζ = 3/2": [42, 50, 51, 60, 85, 87, 102, 109, 109, 203, 208, 220, 222, 245, 251, 254, 274, 279, 602, 605, 619, 637, 652, 676]}, "(ζ, ζ, 0)": {"ζ = 0": [0, 0, 0, 81, 92, 97, 97, 107, 124, 217, 218, 219, 231, 248, 250, 250, 260, 271, 609, 609, 610, 610, 671, 679], "ζ = 1/6*": [23, 24, 42, 82, 87, 93, 96, 107, 117, 213, 215, 219, 234, 240, 249, 256, 265, 272, 600, 608, 610, 623, 668, 679], "ζ = 1/4*": [32, 33, 57, 72, 89, 91, 94, 108, 111, 208, 212, 220, 230, 241, 249, 256, 269, 274, 598, 608, 609, 629, 664, 679], "ζ = 1/3*": [38, 41, 63, 63, 88, 91, 95, 108, 109, 205, 210, 220, 226, 243, 250, 256, 272, 276, 599, 608, 612, 633, 659, 678], "ζ = 1/2": [42, 50, 51, 60, 85, 87, 102, 109, 109, 203, 208, 220, 222, 245, 251, 254, 274, 279, 602, 605, 619, 637, 652, 676]}, "(0, 0, ζ)": {"ζ = 0": [0, 0, 0, 81, 92, 92, 97, 97, 143, 217, 218, 218, 231, 248, 248, 250, 250, 283, 609, 609, 610, 610, 674, 679], "ζ = 3/8*": [20, 20, 42, 85, 89, 89, 99, 99, 133, 216, 218, 218, 234, 240, 240, 258, 258, 281, 601, 601, 624, 624, 668, 676], "ζ = 3/4*": [32, 32, 58, 78, 78, 97, 98, 98, 114, 211, 215, 215, 233, 233, 242, 266, 266, 278, 602, 602, 634, 634, 652, 674], "ζ = 9/8*": [42, 42, 50, 72, 72, 98, 98, 108, 113, 203, 210, 210, 229, 229, 248, 271, 271, 279, 607, 607, 630, 630, 636, 675], "ζ = 3/2": [53, 53, 53, 71, 71, 102, 102, 109, 121, 198, 208, 208, 228, 228, 247, 272, 272, 283, 617, 617, 619, 619, 629, 676]}}, "density_of_states": {"bin_width_cm-1": 40, "percent_of_modes": [4, 14, 18, 1, 0, 19, 18, 1, 0, 0, 0, 0, 0, 0, 2, 15, 8]}, "mean_frequency_cm-1": 277, "mean_frequency_by_element_cm-1": {"K": 100, "Os": 189, "F": 321}, "debye_temperature_of_the_mean_frequency_K": 531, "widest_gap_cm-1": 314, "branch_groups": [{"branches": 9, "range_cm-1": [0, 143], "kinetic_energy_percent": {"F": 45, "K": 33, "Os": 22}}, {"branches": 9, "range_cm-1": [198, 283], "kinetic_energy_percent": {"F": 94}}, {"branches": 6, "range_cm-1": [597, 680], "kinetic_energy_percent": {"F": 91}}], "zero_point_energy_meV_per_atom": 51.5, "vibrational_free_energy_meV_per_atom": {"50 K": 51, "100 K": 47, "200 K": 30, "298 K": 4, "600 K": -114, "1000 K": -327}, "vibrational_entropy_J_per_K_mol_atoms": {"50 K": 4.5, "100 K": 10.9, "200 K": 21.4, "298 K": 29.1, "600 K": 44.7, "1000 K": 57.0}, "isochoric_heat_capacity_J_per_K_mol_atoms": {"50 K": 6.7, "100 K": 12.2, "200 K": 17.8, "298 K": 20.6, "600 K": 23.6, "1000 K": 24.4}, "isochoric_specific_heat_at_298_K_J_per_g_K": 0.481, "mean_on_site_force_constant_N_per_m": {"K": 25, "Os": 936, "F": 168}, "rms_displacement_along_one_axis_at_298_K_Å": {"K": 0.161, "Os": 0.121, "F": 0.169}, "rms_displacement_along_one_axis_at_0_K_Å": {"K": 0.068, "Os": 0.037, "F": 0.072}, "rms_displacement_by_axis_at_298_K_Å": {"K": {"c": 0.151, "perpendicular to c": 0.166}, "Os": {"c": 0.121, "perpendicular to c": 0.121}, "F": {"c": 0.178, "perpendicular to c": 0.164}}}, "structure": {"cell": {"a": 7.423, "c": 7.359}, "sites": [["K", "3a", 0, 0, 0], ["Os", "3b", 0, 0, 0.5], ["F", "18f", 0.0627, 0.2284, 0.6529]], "relaxed_in": "r²SCAN", "starting_structure": "a measured one from the Crystallography Open Database"}, "ground_state": {"method": "r²SCAN", "program": "dft", "energy_above_hull_meV_per_atom": 0, "magnetic_order": "antiferromagnetic"}, "notes_on_the_results": {"notes": ["The optical frequencies at Γ are without the shift of the longitudinal modes, which takes none above the highest.", "The zone's boundary is listed only where a wave doubles the cell. The softest mode there has 63% of its kinetic energy on Os and 37% on F, and moves the atoms mostly perpendicular to c.", "The forces are those of its calculated antiferromagnetic order at 0 K.", "The remaining notes are on the crystal's structure and ground state.", "Without a U, the gap in r²SCAN of a compound with moments on an open d shell can be several times too narrow."]}, "run_times": {"this_property": ["r²SCAN single point, 43 runs (spin-polarised): from 15 s (16 atoms, 144 k-points) to 61 s (32 atoms, 72 k-points) on 16 vCPUs, summing to 28 min.", "PBEsol+U single point, 2 runs (16 atoms, spin-polarised): 6 s (50 k-points) and 11 s (162 k-points) on 4 vCPUs.", "PBEsol+U relaxation (16 atoms, 50 k-points, spin-polarised, 7 steps): 9 s on 4 vCPUs (Intel Xeon 6975P-C).", "PBEsol+U single point with band energies, 2 runs (16 atoms, 162 k-points, spin-polarised): 11 s (bands at 21 k-points) and 33 s (bands at 48 k-points) on 4 vCPUs (Intel Xeon 6975P-C).", "PBEsol+U DFPT permittivity and Born charges with their ground state (16 atoms, 4×4×4 k-mesh, 4×4×4 k-mesh for the field's response in a reduced basis, spin-polarised): 48 s on one H100 GPU.", "phonopy, phonon spectrum and thermal properties from given force constants (8 atoms): 3 s on 4 vCPUs (AMD EPYC).", "phonopy, phonon density of states from given force constants (8 atoms): 2 s on 4 vCPUs (AMD EPYC).", "phonopy, phonon dispersion from given force constants (8 atoms): 2 s on 4 vCPUs (AMD EPYC).", "Together these used 7.5 vCPU-hours and 48 s of an H100."]}}